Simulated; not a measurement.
{"formula": "CePO4", "space_group": "P6_222", "property": "refractive index and optical absorption", "method": {"name": "r²SCAN+U by independent particles, moved to HSE06's gap, without excitons, local fields, phonons or spin–orbit coupling", "program": "dft", "known_error": "We have no test on magnets, and in our tests on 54 other crystals with direct gaps over 1.2 eV, it missed the refractive index measured below the gap by 3% on average."}, "notes": ["Spin–orbit coupling, which is left out, splits a partly filled f shell, and may change the gap and this spectrum markedly.", "The onsets share the error of HSE06's gap. We have no test on such magnets, and in our tests on 44 magnetic insulators of 3d metals HSE06 missed the measured gap by 0.7 eV on average.", "The remaining notes are on the crystal's structure and ground state.", "A real form can lie above another if it is made at high pressure or temperature. DFT can also misrank two forms, as r²SCAN puts rutile above anatase, and hcp Co above bcc.", "In our tests on UO₂, CeO₂ and CeF₃, the gap in r²SCAN+U was about 1 to 3 eV too narrow (against the measured gaps in Chen and Kaltsoyannis, J. Phys. Chem. C 126, 11426, 2022; Lukens et al., Chemical Science, 2023; and Itoh et al., Journal of Luminescence, 2009).", "r²SCAN+U can choose the wrong magnetic order, or give one to a crystal that really has none."], "caution": "Some of these results are doubtful; see the notes after them.", "structure": {"cell": {"a": 7.167, "c": 6.445}, "sites": [["Ce", "3c", 0.5, 0, 0], ["P", "3d", 0.5, 0, 0.5], ["O", "12k", 0.1369, 0.4469, 0.3128]], "relaxed_in": "r²SCAN+U (U = 1 eV on Ce)", "starting_structure": "a calculated one from the Materials Project"}, "values": {"refractive_index_at_long_wavelengths": 1.6, "electronic_permittivity": 2.57, "refractive_index_at_589_nm": 1.62, "refractive_index_at_589_nm_by_polarisation": {"across c": 1.6, "along c": 1.64}, "birefringence_at_long_wavelengths": 0.037, "birefringence_at_589_nm": 0.038, "abbe_number": 78, "onset_of_direct_absorption_at_1_per_μm_eV": 6.63, "onset_above_band_gap_eV": 1.92, "onset_of_direct_absorption_at_10_per_μm_eV": 8.25, "direct_absorption_at_589_nm_per_μm": 0, "efficiency_of_an_ideal_solar_cell_0.5_μm_thick_by_direct_absorption_percent": 0.0}, "measured": ["Measured on CePO4 (monazite, P21/c): refractive index 1.8 (at 589 nm, single rounded value).", "Measured on CePO4 (monazite, P21/c): refractive index 1.795 (at 589 nm).", "Measured on CePO4 (monazite, P21/c): refractive index 1.79 (at 589 nm, mineral)."], "ground_state": {"method": "r²SCAN+U", "program": "dft", "energy_above_hull_meV_per_atom": 30, "magnetic_order": "ferrimagnetic", "kind_of_order_is_decided_in_this_method": false}, "notes_on_the_results": {"notes": ["Every transition is moved up by 2.73 eV, which makes the least direct gap 4.74 eV, as in HSE06. The band gap in HSE06 is 4.71 eV, and without phonons nothing is absorbed between the two.", "The transition across r²SCAN+U's least direct gap, at A, is forbidden or nearly so: its Kane energy 2|p|²/m is under 0.01 eV. No transition at that point up to 3.0 eV higher has a mean Kane energy of 1 eV.", "Direct absorption that is under 1 per μm, but can still matter in a thick piece, begins at the least direct gap of 4.74 eV.", "Some polarisation reaches 1 per μm at 5.56 eV, and each has done so by 6.56 eV. But they don't all reach it at once until 7.14 eV. By axis, it is first reached at 6.67 eV across c and 6.55 eV along c.", "Up to 12 eV, the mean ε₂, smoothed by 0.1 eV, has a peak of 0.79 at 8.5 eV.", "The shift exceeds the gap that it corrects, so the strength of the absorption near the edge is uncertain. Where that absorption is strong, the index is uncertain too, even at long wavelengths. In a magnet one shift for all transitions is crude, and those within an ion's own shell, which colour many such crystals, are missing. r²SCAN+U misplaces the f levels of Ce, so the transitions from or to them are unreliable.", "The remaining notes are on the crystal's structure and ground state.", "The crystal lies 30 meV per atom above another structure of this formula, a measured one (COD 9001648) in space group P2_1/c.", "The magnetic order is undecided, since the lowest states are too close to rank with confidence.", "The gap depends on the order: in r²SCAN+U and on the same k-points, another state, with opposed spins and no net moment, has a gap that is 0.08 eV wider."]}, "run_times": {"this_property": ["HSE06 single point with band energies (18 atoms, 36 k-points, bands at 4 k-points, spin-polarised): 6.2 min on 16 vCPUs (AMD EPYC).", "r²SCAN+U single point with independent-particle optics, 2 runs (18 atoms, 162 k-points, spin-polarised): 92 s (1 k-point for the optics, 63 empty bands) and 13 min (96 empty bands, k·p interpolation between the k-points) on 16 vCPUs (AMD EPYC).", "Together these used 5.4 vCPU-hours."]}}